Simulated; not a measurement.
{"what": "the O 1s, Si 2p and Hf 4f XPS lines at a defect", "defect": "interstitial O", "place": "2.1 Å into the amorphous HfO₂ from interface 2, amorphous HfO₂ over amorphous SiO₂", "stack": "amorphous HfO₂ on amorphous SiO₂", "series": ["XPS lines: interstitial O in a stack of amorphous HfO₂ on amorphous SiO₂, by its depth at interface 2, amorphous HfO₂ over amorphous SiO₂"], "model": "The clean cell has 225 atoms and is 11.0 × 11.0 Å in the plane. It repeats 12 Å of amorphous HfO₂ and 12 Å of amorphous SiO₂, with no vacuum. The periodic stack has 12 Å of amorphous HfO₂ and 12 Å of amorphous SiO₂, with two abrupt interfaces and no hydrogen. Both glasses were melted and quenched together, with walls to keep their cations from mixing, on the learned potential NEP89, and then annealed on the learned potential PET-MAD, while a restraint kept the layers from polarising along the normal. This one was chosen from 12 that r²SCAN relaxed, by their energies, gaps, built-in fields and odd coordinations. r²SCAN aged it by keeping whichever of 441 local disturbances lowered it, and relaxed its atoms and its period at a fixed area. It is one model of many possible local structures.", "method": "XPS binding energies by ΔSCF in VASP 6.6.1, with plane waves to 420 eV and PAW potentials, in the screened hybrid HSE06, the meta-GGA r²SCAN and the GGA PBEsol, each self-consistent. A binding energy is the total energy with one core electron taken from one atom, less the ground state's, with the atoms held. The valence electrons relax about the hole. The hole is spherical and has no spin, and the other core electrons are frozen, so there are no multiplets, spin–orbit splittings, satellites or widths. The structures were relaxed beforehand in our DFT code's HSE06. The runs have the one k-point (¼, ¼, ¼). The electron leaves the cell, and the hole's periodic images are removed by this study's own solution of Komsa and Pasquarello's model, with the layers' calculated optical permittivities. That leaves a lone hole at its nearest interface, with the thick layer on each side going on for ever, and with any layer of under 8.5 Å between them as it is. No layer has free carriers. The defect has the lowest form that a search found near its site, from starts that were built by rule or proposed by learned potentials. It's named as it was built, and its bonds show what it became. Only a few of the added and near atoms have a hole. Most near ones were picked for a bond to an added atom or for the largest change of their potential in our DFT code, so they aren't typical. Each charge has the spin that a search for lower electronic states found in our DFT code, and keeps it with the hole. Of the charges that stayed at the defect, those given are up to three that HSE06 has lowest as the Fermi level crosses the gap of amorphous HfO₂, with the one at its top, and the neutral one of a bare O vacancy. None under −4 was tried, and those over +4 only for some impurities and added protons. The defect's own images are removed by that model too, with static permittivities, and its cell is lined up with the clean stack at the far atoms. The PAW files are Hf_sv_GW, O and Si_GW. VASP's warning from BRMIX comes once, as a charged cell's run starts from neutral atoms' densities, and is harmless there. Where mixing didn't settle, a run went on by direct minimisation, and any error from FEXCP is that first try's.", "known_errors": "Against measurements, this study's HSE06 values (r²SCAN's at metals) were off on average by 0.32 eV (28.4%) in 55 shifts of atoms at interfaces or defects (with the right sign in 50 of the 51 of 0.3 eV or more), 0.33 eV (12.1%) in 16 shifts between layers (with the right sign in 16 of the 16 of 0.3 eV or more) and 0.42 eV (42% of a typical shift of 1 eV) in 38 lines counted from another element's or from a metal's Fermi level. Our marks are 25% with nine right signs in ten for each of the first two groups, and 0.5 eV for the third. By those, the first misses. Without GeO₂'s values, whose miss led us to change Ge's PAW file, the first group was 0.29 eV (26.6%) off, and the first misses. 49 more measured values have no calculated one. A measured peak's assignment to a bonding is itself often inferred, and some were measured on another shell, as Ga's and Ge's 3d. Of the shifts in the first two groups, O's 12 were 0.50 eV (32.1%) off; Si's 36 were 0.20 eV (10.8%) off. As a test of the frozen core, HSE06's shifts between gas molecules were set against all-electron ΔSCF in PySCF: O 1s was, on average over 15 shifts, 0.02 eV (1%) off; Si 2p was, on average over 5 shifts, 0.26 eV (12%) too large; Hf 4f was, on average over 3 shifts, 0.29 eV (21%) too large. In r²SCAN, a cell of twice the area moved six shifts in three clean stacks by up to 0.04 eV (4% of a shift of 1 eV), and a 4 × 4 mesh of k-points by up to 0.01. A shift between two layers includes this model's interface dipole. Its error can only be judged from the band offsets, which have the functional's own error too. In our DFT code's HSE06 its barrier for holes from amorphous HfO₂ into amorphous SiO₂, as a mean over its interfaces, is 0.37 eV (36%) under the median of 2 laboratories' measurements. Over this study's defects the size checks average 0.02, 0.03 and 0.07 eV at charges 0, ±1 and ±2 (about 9, 3 and 6% of the initial-state changes), though far-reaching forms have none. At ±3 and ±4, where few have one, the correction for the defect's images averages 0.4 eV (25%). No higher charge has one, so those are the least sure. ", "notes": ["With the defect in charge 0, the added atom has displaced one of the stack's own, which leaves O70 as the interstitial, and the place and centre given are O70's; O157 lies 2.4 Å from its own site in the clean stack; 5 bonds beyond the defect's own atoms have formed or broken, so the changes include a rearrangement of the stack."], "conventions": "A shift is positive where the binding energy is higher, and counts from a layer's mean line in the clean stack: O 1s and Hf 4f from that of the amorphous HfO₂ and Si 2p from that of the amorphous SiO₂. A mean line is that of the layer's regular inner atoms, with their mean initial state and the mean screening of up to three of them. A shift's initial-state part is that of the core's Kohn–Sham level in the ground state, and its final-state part is the rest, which comes from how the hole is screened. Each binding energy is calculated as a difference from the same line in a gas, and put on an absolute scale by the measured O 1s at 539.9 eV in H₂O (as given in Huang, J. Chem. Theory Comput., 20, 7990, 2024) and Si 2p at 107.3 eV in SiH₄ (as given in Ozaki, arXiv:1607.05544, 2016). A shift uses no measured value. The valence edge of amorphous HfO₂ is its bulk's, at the layer's middle in the clean stack, in each functional's own bands, and a crystal's includes spin–orbit coupling. Its distance from this cell's last filled level is our DFT code's, with r²SCAN's for PBEsol. A measurement from the Fermi level is higher by that level's height over the edge. An IAO charge is an atom's charge in our DFT code's intrinsic atomic orbitals, in HSE06, without the hole. Atoms keep their numbers in the clean stack. A depth counts from the plane that divides two layers, which an interface's own atoms can lie on either side of. Interface 1 is amorphous HfO₂ under amorphous SiO₂. Interface 2 is amorphous HfO₂ over amorphous SiO₂. Added atoms follow the last. A change is an atom's binding energy with the defect, less its own in the clean stack. Places in Å count from the defect's centre, with z across the layers. A size check is what a cell of twice the area, relaxed again, would add to a line's initial-state part, going by the potential at that atom in our DFT code's HSE06. The values don't include it.", "mean_lines_of_the_clean_stack": [{"line": "Hf 4f", "layer": "amorphous HfO₂", "inner_atoms": 22, "of_which_a_hole_counts_in_the_mean": 3, "shift_eV": "the zero", "Hf 4f binding energy from the valence edge of amorphous HfO₂, less that of gaseous HfF₄ from the vacuum, eV": {"HSE06": -11.5, "r²SCAN": -10.71, "PBEsol": -10.43}, "standard_deviation_of_their_initial_state_shifts_in_PBEsol_eV": 0.26, "slope_of_the_layer's_initial_state_shifts_along_z_in_PBEsol_eV_per_nm": -0.24, "part of the line that is screening by the other layers, in the continuum model, eV": 0.05}, {"line": "O 1s", "layer": "amorphous HfO₂", "inner_atoms": 38, "of_which_a_hole_counts_in_the_mean": 3, "shift_eV": "the zero", "O 1s binding energy from the valence edge of amorphous HfO₂, eV": {"HSE06": 527.54, "r²SCAN": 528.27, "PBEsol": 528.68}, "standard_deviation_of_their_initial_state_shifts_in_PBEsol_eV": 0.28, "slope_of_the_layer's_initial_state_shifts_along_z_in_PBEsol_eV_per_nm": -0.24, "part of the line that is screening by the other layers, in the continuum model, eV": 0.06}, {"line": "Si 2p", "layer": "amorphous SiO₂", "inner_atoms": 16, "of_which_a_hole_counts_in_the_mean": 3, "shift_eV": "the zero", "Si 2p binding energy from the valence edge of amorphous HfO₂, eV": {"HSE06": 100.16, "r²SCAN": 100.88, "PBEsol": 100.97}, "standard_deviation_of_their_initial_state_shifts_in_PBEsol_eV": 0.2, "slope_of_the_layer's_initial_state_shifts_along_z_in_PBEsol_eV_per_nm": -0.17, "part of the line that is screening by the other layers, in the continuum model, eV": -0.11}, {"line": "O 1s", "layer": "amorphous SiO₂", "inner_atoms": 34, "of_which_a_hole_counts_in_the_mean": 3, "shift_eV": {"HSE06": 1.75, "r²SCAN": 1.81, "PBEsol": 1.71}, "O 1s binding energy from the valence edge of amorphous HfO₂, eV": {"HSE06": 529.28, "r²SCAN": 530.08, "PBEsol": 530.39}, "standard_deviation_of_their_initial_state_shifts_in_PBEsol_eV": 0.18, "slope_of_the_layer's_initial_state_shifts_along_z_in_PBEsol_eV_per_nm": -0.17, "part of the line that is screening by the other layers, in the continuum model, eV": -0.1}], "the_same_atoms_in_the_clean_stack": [{"atom": "Si150", "place": "0.8 Å into the amorphous SiO₂ from interface 2", "bonds_angstrom": {"O216": 1.588, "O96": 1.592, "O208": 1.624, "O62": 1.712}, "iao_charge": 1.74, "Si 2p shift, eV": {"HSE06": -0.38, "r²SCAN": -0.41, "PBEsol": -0.42}, "parts_of_PBEsol's_shift_eV": {"initial_state": -0.01, "final_state": -0.41}}, {"atom": "Hf22", "place": "3.2 Å into the amorphous HfO₂ from interface 2", "bonds_angstrom": {"O55": 2.018, "O92": 2.085, "O113": 2.138, "O112": 2.169, "O82": 2.214, "O81": 2.219}, "iao_charge": 1.63, "Hf 4f shift, eV": {"HSE06": 0.73, "r²SCAN": 0.69, "PBEsol": 0.65}, "parts_of_PBEsol's_shift_eV": {"initial_state": 0.68, "final_state": -0.03}}, {"atom": "O157", "place": "0.7 Å into the amorphous SiO₂ from interface 2", "bonds_angstrom": {"Si127": 1.623, "Hf27": 1.958}, "bond_angles_degrees": [150], "iao_charge": -0.82, "O 1s shift, eV": {"HSE06": 0.74, "r²SCAN": 0.79, "PBEsol": 0.7}, "parts_of_PBEsol's_shift_eV": {"initial_state": 0.03, "final_state": 0.67}}], "with_the_defect": [{"charge": "0", "net_spin_moment_mu_B": 0, "Fermi levels at which our DFT code's HSE06 has it lowest of the charges that stayed at the defect, in eV over the valence edge of amorphous HfO₂ where that layer comes nearest, in a gap of 5.55 eV": [0.0, 1.88], "place": "2.1 Å into the amorphous HfO₂ from interface 2", "new_bonds_angstrom": {"Hf4–O157": 2.14, "Hf13–O70": 2.3, "Hf27–O226": 1.97, "O70–O157": 1.44, "Si127–O226": 1.62}, "broken_bonds_angstrom": {"Hf27–O70": 3.15, "Si127–O157": 3.21}, "atoms_with_a_hole": [{"atom": "O226", "which": "added, and now on one of the stack's own sites", "place": "0.7 Å into the amorphous SiO₂ from interface 2", "bonds_angstrom": {"Si127": 1.624, "Hf27": 1.972}, "bond_angles_degrees": [149], "iao_charge": -0.82, "O 1s shift, eV": {"HSE06": 0.58, "r²SCAN": 0.64, "PBEsol": 0.57}, "parts_of_PBEsol's_shift_eV": {"initial_state": -0.05, "final_state": 0.62}, "size_check_eV": 0.01}, {"atom": "Si150", "which": "5.6 Å from the defect's centre", "place": "0.9 Å into the amorphous SiO₂ from interface 2", "bonds_angstrom": {"O216": 1.59, "O96": 1.59, "O208": 1.628, "O62": 1.706}, "iao_charge": 1.74, "Si 2p shift, eV": {"HSE06": -0.44, "r²SCAN": -0.47, "PBEsol": -0.48}, "parts_of_PBEsol's_shift_eV": {"initial_state": -0.07, "final_state": -0.41}, "change_eV": {"HSE06": -0.06, "r²SCAN": -0.06, "PBEsol": -0.06}, "parts_of_PBEsol's_change_eV": {"initial_state": -0.06, "final_state": 0.0}, "size_check_eV": 0.01}, {"atom": "Hf22", "which": "4.5 Å from the defect's centre", "place": "3.2 Å into the amorphous HfO₂ from interface 2", "bonds_angstrom": {"O55": 2.032, "O92": 2.08, "O113": 2.143, "O81": 2.188, "O112": 2.198, "O82": 2.218}, "iao_charge": 1.63, "Hf 4f shift, eV": {"HSE06": 0.7, "r²SCAN": 0.66, "PBEsol": 0.62}, "parts_of_PBEsol's_shift_eV": {"initial_state": 0.65, "final_state": -0.03}, "change_eV": {"HSE06": -0.03, "r²SCAN": -0.03, "PBEsol": -0.03}, "parts_of_PBEsol's_change_eV": {"initial_state": -0.03, "final_state": 0.0}, "size_check_eV": 0.01}, {"atom": "O157", "which": "1.4 Å from the defect's centre", "place": "1.0 Å into the amorphous HfO₂ from interface 2", "bonds_angstrom": {"O70": 1.436, "Hf27": 2.138, "Hf4": 2.139}, "bond_angles_degrees": [83, 122, 152], "iao_charge": -0.4, "O 1s shift, eV": {"HSE06": 2.59, "r²SCAN": 2.47, "PBEsol": 2.32}, "parts_of_PBEsol's_shift_eV": {"initial_state": 2.1, "final_state": 0.22}, "change_eV": {"HSE06": 1.86, "r²SCAN": 1.68, "PBEsol": 1.62}, "parts_of_PBEsol's_change_eV": {"initial_state": 2.07, "final_state": -0.45}, "size_check_eV": 0.04}], "near_atoms_angstrom": {"O70": [0.0, 0.0, 0.0], "O157": [0.69, -0.46, -1.17], "Hf12": [-0.57, -1.5, 1.46], "Hf13": [0.8, 1.82, 1.16], "Hf4": [-0.39, 1.12, -2.13], "O204": [-0.19, 0.35, 2.43], "O212": [0.59, 2.45, -0.84], "O99": [1.36, -2.18, 1.0], "O214": [-2.22, 1.76, -1.04], "O218": [-0.95, 2.74, 1.08], "O65": [-2.48, -0.9, 1.64], "Hf27": [2.33, -1.83, -1.06], "O113": [2.41, 0.7, 2.19], "O81": [3.3, -0.53, 0.11], "O225": [-1.67, -0.15, -2.96], "O74": [-1.35, -2.6, -2.05], "O221": [-1.06, -3.38, 0.89], "O226": [2.46, -1.08, -2.88], "Hf22": [4.14, 1.25, 1.06], "Si150": [4.17, 2.31, -2.99]}, "PBEsol's initial-state changes of the near atoms' lines, with no hole, eV": {"O70 1s": 1.96, "O157 1s": 2.07, "Hf12 4f": -0.25, "Hf13 4f": 0.05, "Hf4 4f": -0.07, "O204 1s": -0.36, "O212 1s": -0.05, "O99 1s": -0.06, "O214 1s": -0.16, "O218 1s": 0.03, "O65 1s": -0.06, "Hf27 4f": -0.1, "O113 1s": -0.1, "O81 1s": -0.07, "O225 1s": -0.03, "O74 1s": -0.07, "O221 1s": 0.05}}, {"charge": "−2", "net_spin_moment_mu_B": 0, "Fermi levels at which our DFT code's HSE06 has it lowest of the charges that stayed at the defect, in eV over the valence edge of amorphous HfO₂ where that layer comes nearest, in a gap of 5.55 eV": [1.89, 5.55], "place": "1.1 Å into the amorphous HfO₂ from interface 2", "new_bonds_angstrom": {"Hf16–O226": 2.29, "Hf22–O226": 2.04, "Si150–O226": 1.62}, "broken_bonds_angstrom": {"O62–Si150": 3.16}, "atoms_with_a_hole": [{"atom": "O226", "which": "added", "place": "1.1 Å into the amorphous HfO₂ from interface 2", "bonds_angstrom": {"Si150": 1.616, "Hf22": 2.04, "Hf16": 2.286}, "bond_angles_degrees": [96, 101, 141], "iao_charge": -0.85, "O 1s shift, eV": {"HSE06": -0.48, "r²SCAN": -0.45, "PBEsol": -0.42}, "parts_of_PBEsol's_shift_eV": {"initial_state": -1.08, "final_state": 0.66}, "size_check_eV": 0.01}, {"atom": "Si150", "which": "bonded to the added O", "place": "0.3 Å into the amorphous SiO₂ from interface 2", "bonds_angstrom": {"O216": 1.573, "O96": 1.614, "O226": 1.616, "O208": 1.643}, "iao_charge": 1.73, "Si 2p shift, eV": {"HSE06": -1.92, "r²SCAN": -1.91, "PBEsol": -1.81}, "parts_of_PBEsol's_shift_eV": {"initial_state": -1.39, "final_state": -0.42}, "change_eV": {"HSE06": -1.54, "r²SCAN": -1.49, "PBEsol": -1.39}, "parts_of_PBEsol's_change_eV": {"initial_state": -1.38, "final_state": -0.01}, "size_check_eV": 0.04}, {"atom": "Hf22", "which": "bonded to the added O", "place": "3.1 Å into the amorphous HfO₂ from interface 2", "bonds_angstrom": {"O226": 2.04, "O92": 2.091, "O55": 2.094, "O113": 2.217, "O112": 2.234, "O81": 2.239, "O82": 2.29}, "iao_charge": 1.59, "Hf 4f shift, eV": {"HSE06": -0.21, "r²SCAN": -0.19, "PBEsol": -0.19}, "parts_of_PBEsol's_shift_eV": {"initial_state": -0.21, "final_state": 0.02}, "change_eV": {"HSE06": -0.94, "r²SCAN": -0.89, "PBEsol": -0.83}, "parts_of_PBEsol's_change_eV": {"initial_state": -0.89, "final_state": 0.06}, "size_check_eV": -0.03}, {"atom": "O157", "which": "3.8 Å from the defect's centre", "place": "0.7 Å into the amorphous SiO₂ from interface 2", "bonds_angstrom": {"Si127": 1.621, "Hf27": 1.957}, "bond_angles_degrees": [141], "iao_charge": -0.83, "O 1s shift, eV": {"HSE06": 0.13, "r²SCAN": 0.2, "PBEsol": 0.17}, "parts_of_PBEsol's_shift_eV": {"initial_state": -0.55, "final_state": 0.72}, "change_eV": {"HSE06": -0.61, "r²SCAN": -0.58, "PBEsol": -0.53}, "parts_of_PBEsol's_change_eV": {"initial_state": -0.57, "final_state": 0.04}, "size_check_eV": 0.08}], "near_atoms_angstrom": {"O226": [0.0, 0.0, 0.0], "Si150": [-0.36, 0.73, -1.4], "Hf22": [-0.29, 0.21, 2.01], "Hf16": [2.26, 0.3, -0.13], "O208": [1.14, 1.36, -1.68], "O112": [1.75, -0.6, 1.61], "O81": [-1.43, -1.59, 1.3], "O216": [-1.49, 1.78, -1.14], "O102": [1.53, 2.03, 0.75], "O96": [-0.87, -0.31, -2.52], "O59": [2.15, -1.38, -1.18], "O92": [-1.73, 1.69, 1.66], "O55": [0.77, 1.42, 3.34], "Si127": [-2.37, -0.92, -2.71], "Hf27": [-2.47, -2.78, 0.1], "O157": [-2.5, -2.24, -1.78], "O82": [0.24, -1.42, 3.53]}, "PBEsol's initial-state changes of the near atoms' lines, with no hole, eV": {"Si150 2p": -1.38, "Hf22 4f": -0.89, "Hf16 4f": -0.81, "O208 1s": -1.09, "O112 1s": -0.79, "O81 1s": -0.64, "O216 1s": -0.95, "O102 1s": -0.89, "O96 1s": -1.0, "O59 1s": -0.61, "O92 1s": -0.49, "O55 1s": -0.65, "Si127 2p": -0.67, "Hf27 4f": -0.6, "O157 1s": -0.57, "O82 1s": -0.47}}], "agreement_of_the_functionals_on_the_changes": {"margin": 0.1, "all methods": {"on_each_atom's_sign": {"agree": 4, "disagree": 0, "too_close_to_tell": 2}, "on_each_pair's_order": {"agree": 14, "disagree": 0, "too_close_to_tell": 1}}, "r²SCAN against HSE06": {"on_each_atom's_sign": {"agree": 4, "disagree": 0, "too_close_to_tell": 2}, "on_each_pair's_order": {"agree": 14, "disagree": 0, "too_close_to_tell": 1}, "mean_difference": -0.00833, "mean_absolute_difference_as_percent_of_the_mean_size": 6.2, "mean_absolute_difference_in_changes_between_atoms_as_percent_of_their_mean_size": 6.6}, "PBEsol against HSE06": {"on_each_atom's_sign": {"agree": 4, "disagree": 0, "too_close_to_tell": 2}, "on_each_pair's_order": {"agree": 14, "disagree": 0, "too_close_to_tell": 1}, "mean_difference": 0.0167, "mean_absolute_difference_as_percent_of_the_mean_size": 11.5, "mean_absolute_difference_in_changes_between_atoms_as_percent_of_their_mean_size": 11.6}}, "median minutes for one hole on 32 CPUs, with each functional starting from the last one's orbitals": {"PBEsol": 4.5, "r²SCAN": 4.4, "HSE06": 26.2}, "run_times": ["single points of the ground state in VASP, in PBEsol, then r²SCAN, then HSE06, 3 runs (225 to 226 atoms): 2,423 to 3,450 s each on 32 vCPUs (AMD EPYC, Intel Xeon).", "single points with a core hole in VASP, in PBEsol, then r²SCAN, then HSE06, 23 runs (225 to 226 atoms): 1,613 to 5,924 s each on 32 vCPUs (AMD EPYC, Intel Xeon)."]}